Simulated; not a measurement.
{"formula": "Au2InTe3", "space_group": "Cc", "property": "plasma frequency and Fermi velocity", "method": {"name": "r²SCAN+rVV10", "program": "The DFT code and BoltzTraP2 26.3.1", "known_error": "In our tests on 28 metals, its plasma frequencies missed the measured ones by 13% in the median and were mostly too high, most of all in the magnets Fe and FeSn, at 1.7 and 2.6 times the measured."}, "notes": ["BoltzTraP2 interpolated the bands from 1241 irreducible k-points. The sums over the Fermi surface are at 300 K, without spin–orbit coupling. The plasma frequency is Drude's, unscreened. All electrons are taken to have one mean free path λ, which isn't calculated. Correlations that make electrons heavier are left out."], "values": {"plasma_frequency_eV": 2.85, "rms_fermi_velocity_1e5_m_per_s": 5.13, "resistivity_times_mean_free_path_1e-16_ohm_m2": 33.0, "lowest_plasma_frequency_eV": 2.53, "highest_plasma_frequency_eV": 3.27, "resistivity_times_mean_free_path_along_best_axis_1e-16_ohm_m2": 24.9, "resistivity_times_mean_free_path_along_worst_axis_1e-16_ohm_m2": 42.0}, "structure": {"cell": {"a": 7.762, "b": 13.403, "c": 7.712, "beta": 109.47}, "sites": [["Au", "4a", 0, 0.0811, 0], ["Au", "4a", 0.0179, 0.2536, 0.5054], ["In", "4a", 0.0226, 0.4125, 0.0177], ["Te", "4a", 0.3776, 0.0865, 0.1275], ["Te", "4a", 0.3848, 0.2586, 0.6372], ["Te", "4a", 0.4053, 0.4134, 0.1338]], "relaxed_in": "r²SCAN+rVV10", "starting_structure": "a calculated one from the Alexandria database"}, "ground_state": {"method": "r²SCAN+rVV10", "program": "dft", "energy_above_hull_meV_per_atom": 71, "magnetic_order": "none"}, "notes_on_the_results": {"notes": ["The plasma frequency is 3.27 eV at 8° from c, 2.70 at 8° from the normal to the bc plane and 2.53 along b, with a root mean square of 2.85. On their own k-mesh, these sums have 0.37 states per eV and atom at the Fermi level.", "The resistivity times λ is 24.9 × 10⁻¹⁶ Ω m² at 9° from c, 37.1 at 9° from the normal to the bc plane and 42.0 along b, with a harmonic mean of 33.0."]}, "run_times": {"this_property": ["r²SCAN+rVV10 single point with band energies, 7 runs (12 atoms, 5×5×5 k-mesh): from 29 s (bands at 68 k-points) to 2.9 min (bands at 1,241 k-points) on 16 vCPUs (AMD EPYC), summing to 8.4 min.", "BoltzTraP2, band interpolation and Boltzmann transport, 4 runs (12 atoms, 4 bands): from 4 s (68 irreducible k-points) to 10 s (1,241 irreducible k-points) on 4 vCPUs (Intel Xeon), summing to 22 s.", "Together these used 2.3 vCPU-hours."]}}